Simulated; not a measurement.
{"formula": "CuSeO4·H2O", "space_group": "P-1", "property": "magnetic ordering temperature, exchange couplings and magnons", "method": {"name": "r²SCAN+U (U = 3 eV on Cu) fit to collinear orders' energies, with a classical Monte Carlo", "program": "The DFT code and UppASD 6.0.2", "known_error": "Our tests had too few crystals with such spins to give its error."}, "notes": ["These values belong to the calculated collinear order, which may well not be the real one, and another order would have others.", "The couplings are from the energies of collinear orders, with the relaxed crystal held. 27 runs were made, in cells of up to 36 atoms. The k-meshes have 24 to 56 points.", "Without a U, this fit gave KCuF₃ five times its measured temperature, so with spins on Cu its temperatures may be far too high.", "The model leaves out anisotropy, which can hold a collinear order against a small gain.", "The Curie–Weiss temperature is much rougher than an ordering temperature, and can have the wrong sign where couplings compete.", "A coupling's neighbours are the number of such pairs that an atom of its first site has, on average.", "With the same couplings, quantum spins S would have mean-field and Curie–Weiss temperatures (S + 1)/S times as large as these classical ones.", "With a U the couplings and magnons may still be too strong. Classical spins order too low, which can hide that in the temperature.", "An element's sites are numbered as they come in the structure.", "The remaining notes are on the crystal's structure and ground state.", "In our tests on ten oxides and oxychlorides of divalent Cu, the gap in r²SCAN with a U missed measured ones by 0.4 eV on average, and was from 1.0 too narrow to 0.4 too wide.", "r²SCAN+U can choose the wrong magnetic order, or give one to a crystal that really has none."], "caution": "The crystal's structure or ground state is in some doubt; see the notes after the results.", "values": {"curie_temperature_K": null, "mean_field_temperature_K": null, "curie_weiss_temperature_K": 6.2, "model_keeps_the_order": false, "magnon_bandwidth_meV": null, "mean_spins_with_what_they_induce_μB": {"Cu1": 1.0, "Cu2": 1.0}, "chief_couplings": [{"pair": "Cu1–Cu2", "distance_Å": 3.99, "neighbours": 2, "J_meV": 0.36}, {"pair": "Cu1–Cu2", "distance_Å": 5.45, "neighbours": 2, "J_meV": 0.48}, {"pair": "Cu1–Cu2", "distance_Å": 5.53, "neighbours": 2, "J_meV": -0.02}, {"pair": "Cu1–Cu2", "distance_Å": 6.03, "neighbours": 2, "J_meV": -0.15}, {"pair": "Cu1–Cu1", "distance_Å": 5.11, "neighbours": 2, "J_meV": 0.05}, {"pair": "Cu1–Cu1", "distance_Å": 5.54, "neighbours": 2, "J_meV": 0.0}, {"pair": "Cu1–Cu1", "distance_Å": 6.99, "neighbours": 2, "J_meV": -0.01}, {"pair": "Cu1–Cu1", "distance_Å": 7.78, "neighbours": 2, "J_meV": 0.0}, {"pair": "Cu2–Cu2", "distance_Å": 5.11, "neighbours": 2, "J_meV": 0.01}, {"pair": "Cu2–Cu2", "distance_Å": 5.54, "neighbours": 2, "J_meV": 0.21}, {"pair": "Cu2–Cu2", "distance_Å": 6.99, "neighbours": 2, "J_meV": 0.0}, {"pair": "Cu2–Cu2", "distance_Å": 7.78, "neighbours": 2, "J_meV": 0.0}, {"pair": "Cu2–Cu2", "distance_Å": 7.98, "neighbours": 2, "J_meV": 0.0}]}, "structure": {"cell": {"a": 5.112, "b": 5.543, "c": 7.463, "alpha": 103.67, "beta": 106.24, "gamma": 98.06}, "sites": [["Cu", "1a", 0, 0, 0], ["Cu", "1h", 0.5, 0.5, 0.5], ["H", "2i", -0.0292, 0.33, 0.3326], ["H", "2i", 0.0919, 0.5214, 0.2313], ["Se", "2i", 0.4314, 0.1265, 0.7692], ["O", "2i", 0.1284, 0.3817, 0.2872], ["O", "2i", 0.2205, 0.8075, 0.1538], ["O", "2i", 0.3041, 0.8359, 0.6252], ["O", "2i", 0.326, 0.1807, 0.9619], ["O", "2i", 0.33, 0.3338, 0.6539]], "relaxed_in": "r²SCAN+U (U = 3 eV on Cu)", "starting_structure": "a measured one from the Crystallography Open Database"}, "ground_state": {"method": "r²SCAN+U", "program": "dft", "energy_above_hull_meV_per_atom": 0, "magnetic_order": "ferromagnetic", "kind_of_order_is_decided_in_this_method": false}, "notes_on_the_results": {"notes": ["They are fitted to E = −Σ J e·e over pairs of unit vectors, so a positive J favours parallel spins. There are 16 couplings, out to 8.0 Å, which take in those of longer bonds. Of the couplings, 3 are too small to tell from none, and taken as none. The fit has no separate term for one bond within that reach. The fit misses the energies by 0.00 meV per spin, where those energies span 2.0 meV per spin. One of the orders lies 0.29 meV per spin below the calculated order.", "All of one atom's couplings add up to: Cu1 +1.43, Cu2 +1.77 meV.", "Cooled in UppASD, the model ends in another collinear order, 0.29 meV per spin below this order. That gain is 26.5% of the cooled state's energy. In that state the Cu1–Cu1 pairs at 5.11 Å that are parallel in this order have a mean cosine of −1.00, and the Cu1–Cu2 pairs at 6.03 Å that are parallel in this order have a mean cosine of −1.00.", "In a classical Monte Carlo (UppASD) the cooled state orders at 5.9 K, against 8.5 K in mean field. Since that state isn't the collinear order that was calculated, neither of its temperatures is given as a value.", "The remaining notes are on the crystal's structure and ground state.", "The magnetic order is undecided, since the lowest states are too close to rank with confidence.", "The gap depends on the order: in r²SCAN+U and on the same k-points, another state, with opposed spins and no net moment, has a gap that is 0.13 eV wider."]}, "run_times": {"this_property": ["r²SCAN+U single point, 27 runs (spin-polarised): from 9 s (36 atoms, 24 k-points) to 26 s (36 atoms, 36 k-points) on 16 vCPUs (AMD EPYC), summing to 8.1 min.", "UppASD, classical Heisenberg Monte Carlo temperature scan with the model's ground state (2 spins and 17 couplings per cell, supercells of some thousands of spins): 26 s on 16 vCPUs (AMD EPYC).", "Together these used 2.3 vCPU-hours."]}}